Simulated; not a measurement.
{"formula": "MgCd4Te5", "space_group": "I-4m2", "property": "point defect", "of": {"defect": "Li on Mg's site"}, "method": {"name": "HSE06 supercell at one k-point, with the atoms held where r²SCAN+rVV10 left them after a search in PBEsol, and corrected for its size", "program": "VASP 6.6.1, with our DFT code for the band gap and the permittivities, and pydefect 0.10.1 for the correction", "known_error": "Only two deep acceptors' levels were checked, which were 0.06 and 0.13 eV deeper than measured."}, "notes": ["Charges from +1 to −1 were calculated, in a supercell of 50 atoms whose images lie 10.3 Å apart. There, at one mean-value k-point, away from Γ, VASP relaxed ten defect structures with PBEsol, and then, with r²SCAN+rVV10, the best at each charge that the defect held. A relaxation stops, often at its first step in the second functional, once it is predicted to gain under 4 meV more in the first or 8 meV in the second, and that gain is counted. One that runs out of steps may have up to 50 meV left. The size correction (after Kumagai and Oba) uses a static permittivity of 9.6 to 9.7 by axis.", "This Li has no valence electron left to give once the defect's charge is −1, so at +1 the further holes are on the host's atoms. Only the nearest neighbours are listed, so longer bonds may be left out.", "The remaining notes are on the crystal's structure and ground state.", "The gap in r²SCAN+rVV10 is typically 20 to 30% too narrow, by our tests.", "With spin–orbit coupling a gap in r²SCAN+rVV10 is usually too narrow, so it needn't be nearer the real one than the gap without."], "caution": "Some of these results are doubtful; see the notes after them.", "structure": {"cell": {"a": 4.602, "c": 32.477}, "sites": [["Mg", "2a", 0, 0, 0], ["Cd", "4e", 0, 0, 0.1997], ["Cd", "4e", 0, 0, 0.4009], ["Te", "2c", 0, 0.5, 0.25], ["Te", "4f", 0, 0.5, 0.0484], ["Te", "4f", 0, 0.5, 0.6494]], "relaxed_in": "r²SCAN+rVV10", "starting_structure": "a calculated one, made by putting other elements into a structure from the Materials Project or the Crystallography Open Database and relaxing it with the learned potential PET-OMat"}, "values": {"host_band_gap_eV": 1.86, "stable_charges": [1, 0, -1], "transition_levels": [{"charges": "+1/0", "above_valence_band_eV": 0.07, "below_conduction_band_eV": 1.79}, {"charges": "0/-1", "above_valence_band_eV": 0.07, "below_conduction_band_eV": 1.79, "kind": "shallow acceptor"}]}, "ground_state": {"method": "r²SCAN+rVV10", "program": "our DFT code", "energy_above_hull_meV_per_atom": 1, "magnetic_order": "none"}, "notes_on_the_results": {"notes": ["VASP then ran HSE06 on three of the defect's structures and on the perfect cell, with the atoms held. Those are the states that were stable in r²SCAN or might become so, and the hybrid hasn't tested any other charge. The valence-band top is the perfect cell's highest level, moved by r²SCAN's step from its k-point to the true top, and the gap of 1.9 eV is HSE06's by our DFT code. These values leave out spin–orbit coupling, which narrows the ground state's gap by 0.25 eV.", "As the Fermi level rises through the gap, the defect's charge goes from +1 to 0, then −1. (+1/0) lies 0.07 eV above the valence-band top and 1.79 eV below the conduction-band bottom. (0/−1) is shallow: no deeper state of its hole was found, and a hydrogen-like model with a calculated band mass of 0.52 free-electron masses binds it by roughly 0.075 eV.", "Counting from the valence-band top, the study from r²SCAN+rVV10's energies, in the same gap, has (0/−1) shallow, about 0.075 eV from the valence-band top by a hydrogen-like model.", "At a charge of −1, it has 4 Te at 2.72 Å, where Mg had 4 Te at 2.79 Å. At a charge of +1, it has 4 Te at 2.60 to 2.78 Å, where Mg had 4 Te at 2.79 Å, and lies 0.5 Å off the site, and 2 Te atoms have moved 0.8 to 0.9 Å off their sites, and two Te have formed a bond of 2.87 Å.", "In HSE06 some of the charge is in a band at a charge of 0, so that state is left out.", "These further numbers aren't settled. A state at a charge of 0 isn't counted, since some of the charge is in a band. If it is counted, then by HSE06's own states, at +1, 0 and −1, (+1/0) lies 0.07 eV above the valence-band top, and (0/−1) lies 0.08 eV above the valence-band top. The energy of so spread a hole depends on the cell. At its one k-point, the perfect crystal's highest filled level lies 0.18 eV below the valence-band top, and the hole gains up to 0.08 eV by exchange with itself.", "A shallow level's depth isn't the hybrid's own, since the model takes its mass and permittivity from the study in r²SCAN. The level (+1/0) lies so near the valence-band top that the charge +1 may not be stable."]}, "run_times": {"this_property": ["Our DFT code, r²SCAN single point, 2 runs (10 atoms): 7 s (25 k-points) and 15 s (128 k-points) on 4 vCPUs (Intel Xeon Platinum 8488C).", "Our DFT code, r²SCAN single point with band energies, 3 runs (10 atoms): from 10 s (25 k-points, bands at 3 k-points) to 24 s (25 k-points, bands at 49 k-points) on 4 vCPUs, summing to 45 s.", "Our DFT code, HSE06 single point (10 atoms, 25 k-points): 37 s on 16 vCPUs (AMD EPYC).", "Our DFT code, r²SCAN DFPT Γ-point phonons, permittivity and Born charges with their ground state (10 atoms, 49 k-points, 200-point k-mesh for the density and further k-points of its own for the field's response): 3.2 min on 4 vCPUs (AMD EPYC 9R45).", "pydefect, finite-size charge corrections, 11 runs: 2 to 3 s each on 4 vCPUs, summing to 23 s.", "Its runs, timed or not, include those on the perfect crystal, and the semilocal search for the defect's structures."]}}